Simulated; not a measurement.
{"formula": "RhIr", "space_group": "I4_1/amd", "property": "relaxed structure and formation energy", "method": {"name": "r²SCAN", "program": "our DFT code", "known_error": "On alloys and other crystals with few anions or none in our tests, it missed measured formation enthalpies by 0.05 eV per atom and volumes by 1.5% on average. Its competing phases and elements may have used any of our builds. Put on one zero, their energies agreed within 0.13 meV per atom in nine of ten, but about one magnetic run in fifty ended in another state."}, "notes": ["A learned potential took the relaxation's first steps, and DFT finished it. No distortion of lower symmetry was looked for, except any that an order of spins or orbitals brings, so the crystal may be unstable against one.", "The values with spin–orbit coupling rest on a further run, with no atom moved. All the others leave it out. In our tests on six compounds, our DFT code and VASP differed by 0.01 eV per atom on average in the coupling's effect on the formation energy.", "The hull is built from a list of measured and predicted phases of these elements, in the same method. Most of those were relaxed by a learned potential and then loosely by DFT, which in a few left the potential's cell as it was.", "In our tests the cohesive energies of 22 transition metals missed by 0.4 eV per atom on average, and a compound carries its elements' errors in proportion.", "The states at the Fermi level are averaged over about 0.1 eV.", "The formation energy is relative to fcc Rh and fcc Ir."], "structure": {"origin_choice": 2, "cell": {"a": 3.819, "c": 7.642}, "sites": [["Rh", "4a", 0, 0.75, 0.125], ["Ir", "4b", 0, 0.25, 0.375]], "relaxed_in": "r²SCAN", "before_relaxation": {"source": "a calculated one from the Alexandria database", "space_group": "I4_1/amd", "origin_choice": 2, "cell": {"a": 3.855, "c": 7.711}, "sites": [["Rh", "4a", 0, 0.75, 0.125], ["Ir", "4b", 0, 0.25, 0.375]]}}, "values": {"formation_energy_eV_per_atom": -0.03, "energy_above_hull_meV_per_atom": 0, "cohesive_energy_eV_per_atom": 6.31, "band_gap_eV": 0.0, "states_at_fermi_level_per_eV_per_atom": 1.0, "unenhanced_sommerfeld_coefficient_mJ_per_K2_per_mol_of_atoms": 2.36, "density_g_per_cm3": 17.59, "volume_Å3_per_atom": 13.93, "magnetic_order": "none", "formation_energy_with_spin_orbit_eV_per_atom": -0.043, "band_gap_with_spin_orbit_eV": 0.0, "states_at_fermi_level_with_spin_orbit_per_eV_per_atom": 0.99, "dimensions_of_bonding": 3, "is_polar": false, "nearest_neighbours_Å": {"Rh–Ir": 2.7}, "neighbours": {"Rh": "8 Ir at 2.70 Å and 4 Rh at 2.70 Å [cuboctahedron]", "Ir": "8 Rh at 2.70 Å and 4 Ir at 2.70 Å [cuboctahedron]"}, "lowest_mixture_of_other_formulas": [{"formula": "Rh4Ir5", "space_group": "I4/mmm", "share_of_atoms": 0.75, "formation_energy_eV_per_atom": -0.028, "structure_is_from": "OQMD"}, {"formula": "Rh2Ir", "space_group": "Immm", "share_of_atoms": 0.25, "formation_energy_eV_per_atom": -0.025, "structure_is_from": "Alexandria"}], "energy_above_that_mixture_meV_per_atom": -2}, "notes_on_the_results": {"notes": ["Another structure of this formula, one from the Materials Project in space group R-3m, lies 5 meV per atom above the crystal, which counts as a tie, and has nearly the same volume.", "No lower state came from starting with parallel or opposed spins."]}, "run_times": {"relaxation_and_ground_state": ["The learned potential PET-MAD, first guess at the structure, which DFT may not use (4 atoms): 14 s on 4 vCPUs (Intel Xeon).", "Our DFT code, r²SCAN single point, 15 runs: from 5 s (4 atoms, 600 k-points, light settings) to 35 s (8 atoms, 300 k-points, spin-polarised, light settings) on 4 vCPUs (Intel Xeon), summing to 3.5 min.", "Our DFT code, r²SCAN relaxation (4 atoms, 800 k-points, 5 steps): 9 s on 4 vCPUs (Intel Xeon).", "Our DFT code, r²SCAN relaxation (4 atoms, 3,888 k-points, 5 steps): 13 s on 16 vCPUs (Intel Xeon).", "Our DFT code, r²SCAN single point with band energies (4 atoms, 800 k-points, bands at 301 k-points): 18 s on 4 vCPUs (Intel Xeon).", "Our DFT code, r²SCAN single point with density of states (4 atoms, 15×15×15 k-mesh): 18 s on 4 vCPUs (Intel Xeon).", "Our DFT code, r²SCAN+SOC single point with density of states (4 atoms, 15×15×15 k-mesh): 35 s on 16 vCPUs (Intel Xeon).", "Together these used 31 vCPU-minutes."]}}